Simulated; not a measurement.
{"defect": "interstitial O", "place": "0.6 Å into the Si₀.₇₅Ge₀.₂₅ from interface 1, strained Si₀.₇₅Ge₀.₂₅(110) under SiO₂", "stack": "SiO₂ on strained Si₀.₇₅Ge₀.₂₅(110)", "series": ["interstitial O in a stack of SiO₂ on strained Si₀.₇₅Ge₀.₂₅(110), by its depth at interface 1, strained Si₀.₇₅Ge₀.₂₅(110) under SiO₂"], "model": "The clean cell has 231 atoms and is 10.9 × 11.5 Å in the plane. It repeats 19 Å of Si₀.₇₅Ge₀.₂₅ and 12 Å of amorphous SiO₂, with no vacuum. In the plane the Si₀.₇₅Ge₀.₂₅ has r²SCAN's lattice constant of Si (a = 5.444 Å). The alloy has its share of Ge in each plane, at random, but its atoms that bond to the film's anions are all Si, and so are those that bear H. Its band edges are those of a 16-atom cell, which in r²SCAN lay within 0.06 eV (about 10% of the gap) of the mean of six random 64-atom ones. The film is one small, fully bonded network of about 2.3 g/cm³, which stands in for the glass. The channel's atoms with one, two and three bonds to O number 10, 1 and 0 at interface 1, and 10, 0 and 0 at interface 2. The cell has the bonds of a model of SiO₂ on Si(110). That is one of 48 networks that were annealed by switching bonds under a model of springs, with six H atoms on chosen sorts of site. The learned potential PET-MAD relaxed the lowest, and r²SCAN chose among eight for a low energy, a clean gap, a small field in the channel and a usual density. The cell was aged until 47 anneals and pushes with PET-MAD proposed nothing that r²SCAN put 0.01 eV lower. r²SCAN then relaxed its atoms and its period. A real interface has many local structures, and this is only one.", "method": "Plane-wave PAW DFT in our DFT code, with waves that fade out about a cutoff of 510 eV and end at 561, the one k-point (¼, ¼, ¼) and 0.01 eV of Gaussian smearing. The meta-GGA r²SCAN and the screened hybrid HSE06 each relaxed all the atoms, at a fixed lattice. The learned potential PET-MAD, which knows no charge, relaxed 78 starts near this site and proposed 16 forms. Rough neutral single points, and then the relaxed states' orbitals, suggested which charges could be stable with the Fermi level between about -1.6 and 2.5 eV on HSE06's scale below. No charge past ±4 was tried, nor past ±2 in a cell that differs from the clean one only by an O atom or an added H. r²SCAN relaxed the likeliest forms, and some that were built by rule, with the charge +1, 0, −1 or −2. In each charge that it held, it also relaxed any new form among the lowest two that another learned potential found from those forms and 32 or more distortions. That search had two rounds, whose starts and forms are counted together, repeats included. The second had more and other distortions, and handed up to twice as many forms to r²SCAN. HSE06 relaxed the lowest of them and further starts, with the charge +1 or 0. Each charge's lowest state was then solved again, in every functional, with a free spin and a search for lower electronic states. A charge counts only if it stays at the defect. Its periodic images are removed by this study's own solution of Komsa and Pasquarello's model, with a Gaussian charge and a fitted dipole between layers of calculated permittivity, lined up at the far atoms. As a check, HSE06 relaxed each state again in a cell of twice the area, without that search. A layer's band edges are calculated apart, in the same functional on a k-mesh, and lined up by the potential at its inner atoms. They are the bulk material's, and lack a thin layer's confinement, though a monolayer's are those of the lone sheet. A crystal's have r²SCAN's shift from spin–orbit coupling, which nothing else has, and a glass's lie in the tails of its bands. No energy has vibrations or temperature.", "known_errors": "Against 10 measured levels of dangling bonds at Si and SiC under SiO₂, HSE06 was 0.58 eV off on average (28% of the gap). That failed our check, as it did no better between like cases than predicting no change. On Si its +1/0 levels were on average 0.31 eV too low (28%), and its 0/−1 levels 0.13 eV too high (12%). On SiC those of a C adatom over a second-layer C, which may not be the measured centre, were 2.01 eV too high (62%). Against 46 measured levels of main-group defects in bulk crystals, placed in the middle of such stacks' channels, HSE06 gave a value for 43, and was 0.13 eV off on average (7% of the gap). That missed our marks, but beat predicting no change between like cases. Against 24 measured levels of transition metals placed likewise, HSE06 was 0.18 eV off on average (13% of the gap). That passed our check. Against 9 measured levels in insulators, which are less surely assigned, HSE06 gave a value for 7, and was 0.54 eV off on average (8% of the insulator's calculated gap), mostly too low. That missed our marks, but beat predicting no change between like cases. Against 36 measured valence offsets at insulators, HSE06 was 0.73 eV off on average (36% of their size), mostly too low. That missed our marks, but beat predicting no change between like cases. HSE06's isotropic hyperfine couplings were a median of 22% from 9 measured ones. That missed our marks, but beat predicting no change between like cases. A 4×4 k-mesh moved r²SCAN's formation energies of seven defects by up to 0.03 eV (about 1%) in a stack on Si that is 12 Å wide, and a Si vacancy's by 0.18 eV (about 5%) in one of 11 Å. The search for forms had one round unless the method says two, and it can miss a lower one, above all in a glass. After one round, a harder search put some charge over 0.1 eV lower in r²SCAN in 18 of 70 random defects, by 0.55 eV on average (19% of those formation energies) and up to 1.3. After two, a third round did so in 8 of 50 others, by 0.47 eV on average (23% of those formation energies) and up to 1.0. A state with fewer than two unpaired electrons had our DFT code's light search for lower electronic states, and its standard one lowered none of 180 such states. In 139 defects, VASP's r²SCAN levels on the same structures differed by 0.02 eV on average (0.8% of the first layer's HSE06 gap).", "notes": ["None of the other charges that were tried gave HSE06 a deep level in that range. This cell can't show a shallow level."], "conventions": "Edges, levels and orbitals count from each functional's own valence edge of Si₀.₇₅Ge₀.₂₅, where that layer comes nearest to the defect. A formation energy has the Fermi level there, and exchanges atoms with O₂ molecules. Atoms keep their numbers in the clean stack. The near atoms' places count from the defect's centre, with z across the layers. Each is at its periodic image nearest that, so a bond may cross the cell's edge. An IAO charge is an atom's charge in our DFT code's intrinsic atomic orbitals.", "band_edges_eV": {"HSE06": {"Si₀.₇₅Ge₀.₂₅": {"valence": 0.0, "conduction": 0.9}, "amorphous SiO₂": {"valence": -3.81, "conduction": 3.66}}, "HISS": {"Si₀.₇₅Ge₀.₂₅": {"valence": 0.0, "conduction": 1.16}, "amorphous SiO₂": {"valence": -4.32, "conduction": 4.23}}, "TASK": {"Si₀.₇₅Ge₀.₂₅": {"valence": 0.0, "conduction": 0.82}, "amorphous SiO₂": {"valence": -3.56, "conduction": 4.94}}, "r²SCAN": {"Si₀.₇₅Ge₀.₂₅": {"valence": 0.0, "conduction": 0.55}, "amorphous SiO₂": {"valence": -3.2, "conduction": 3.16}}, "G₀W₀ from HSE06, in the bulk crystal, on HSE06's scale, with no like correction to the defect's levels": {"known_error": "G₀W₀'s edges aren't shown to be better than the hybrids'. It has no vertex terms or vibrations, its gap of Si is 1.41 eV, or 26% over the 1.12 measured at room temperature, and a start from r²SCAN made seven crystals' gaps 6 to 15% narrower.", "Si₀.₇₅Ge₀.₂₅": {"valence": -0.55, "conduction": 0.61}}}, "lowest held charges as the Fermi level rises through the gap of Si₀.₇₅Ge₀.₂₅": {"HSE06": ["0"], "HISS": ["0"], "TASK": ["0"], "r²SCAN": ["0"]}, "charge_states": [{"charge": "0", "formation_energy_eV": {"HSE06": -2.94, "HISS": -3.22, "r²SCAN": -3.12}, "in_HSE06": {"net_spin_moment_mu_B": 0, "atoms": [{"atom": "O232", "bonds_angstrom": {"Si117": 1.605, "Si113": 1.647}, "bond_angles_degrees": [137.7], "iao_charge": -0.9}, {"atom": "Si113", "bonds_angstrom": {"O232": 1.647, "Si118": 2.32, "Si122": 2.332, "Ge105": 2.428}, "bond_angles_degrees": [88.1, 97.1, 106.3, 112.2, 115.2, 130.9], "iao_charge": 0.39, "iao_charge_in_the_clean_stack": -0.2}, {"atom": "Si117", "bonds_angstrom": {"O232": 1.605, "O205": 1.619, "Si119": 2.324, "Ge106": 2.331}, "bond_angles_degrees": [103.6, 104.3, 104.9, 105.9, 114.7, 121.6], "iao_charge": 1.03, "iao_charge_in_the_clean_stack": 0.55}], "new_bonds_angstrom": {"Si113–O232": 1.65, "Si117–O232": 1.6}, "broken_bonds_angstrom": {"Si113–Si117": 3.03}, "largest_move_of_a_host_atom_angstrom": {"within 5 Å": 0.56, "beyond": 0.19}, "included_correction_for_periodic_images_eV": 0.0, "near_atoms_angstrom": {"O232": [0.0, 0.0, 0.0], "Si117": [-0.35, -1.48, -0.51], "Si113": [1.19, 1.11, -0.21], "O205": [-1.4, -2.03, 0.59], "Si122": [1.69, 0.9, 2.06], "H123": [0.34, 0.94, 2.66], "Si118": [-0.18, 2.97, -0.41], "Ge106": [-1.61, -1.2, -2.45], "Si119": [1.42, -2.98, -0.42], "O193": [-1.08, 3.06, 0.97], "O189": [2.33, -0.54, 2.45], "Ge105": [2.58, 0.78, -2.18], "Si108": [-2.91, 0.81, -2.16], "O186": [2.29, -2.77, 0.98], "O176": [-3.53, 0.5, 1.25], "Si107": [-1.52, 2.71, -2.3], "Si137": [-1.81, -3.35, 1.4]}}, "change of HSE06's formation energy in a cell of twice the area, eV": -0.04, "higher_forms_without_the_electronic_search": {"r²SCAN": [{"eV_higher": 0.04, "net_spin_moment_mu_B": 0, "new_bonds_angstrom": {"Si113–O232": 1.64, "Si118–O232": 1.61}, "broken_bonds_angstrom": {"Si113–Si118": 3.12}}]}}], "to_add_to_HSE06's_formation_energies_eV": {"with O from amorphous SiO₂ that is in equilibrium with the element Si": 4.29}, "charges_tried_and_not_held": {"HSE06": {"+1": "a hole lay in the stack's own filled states, wholly or in part"}, "r²SCAN": {"+1": "a hole lay in the stack's own filled states, wholly or in part", "−1": "an electron lay in the stack's own empty states, wholly or in part", "−2": "an electron lay in the stack's own empty states, wholly or in part"}}, "agreement_of_the_functionals": {"formation_energies_of_one_sign": "1 of 1"}, "run_times": ["r²SCAN relaxation in our DFT code, 9 runs (231 to 232 atoms): 51 to 384 s each on 16 vCPUs (AMD EPYC, AMD EPYC 9755, Intel Xeon, Intel Xeon Platinum 8488C).", "search of the defect's forms with the learned potential PET-MAD, 2 runs (232 atoms): 365 to 381 s each on 16 vCPUs (Intel Xeon).", "r²SCAN single point with a search for lower states in our DFT code, 2 runs (231 to 232 atoms): 133 to 155 s each on 16 vCPUs (AMD EPYC).", "r²SCAN rough single points on the proposed forms in our DFT code, 3 runs (232 atoms): 99 to 116 s each on 16 vCPUs (Intel Xeon).", "relaxations with a learned potential, and not DFT, 2 runs (232 atoms): 8 to 11 s each on one shared H100.", "HSE06 relaxation in our DFT code, 3 runs (231 to 232 atoms): 258 to 568 s each on 16 vCPUs (AMD EPYC).", "HSE06 single point with a search for lower states in our DFT code (231 atoms): 31 s on one H200.", "HSE06 single point with a search for lower states in our DFT code (232 atoms): 608 s on 32 vCPUs (Intel Xeon).", "HISS single point with a search for lower states in our DFT code (232 atoms): 47 s on one H100.", "HISS single point with a search for lower states in our DFT code (231 atoms): 48 s on one H200.", "TASK single point with a search for lower states in our DFT code (232 atoms): 12 s on one H100.", "TASK single point with a search for lower states in our DFT code (231 atoms): 124 s on 16 vCPUs (AMD EPYC).", "r²SCAN relaxation in our DFT code (231 atoms): 12 s on one H100.", "HSE06 relaxation in our DFT code (462 atoms): 39 s on one H200.", "HSE06 relaxation in our DFT code (463 atoms): 33 s on one H100."]}